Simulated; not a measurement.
{"property": "core-level binding energies and their shifts (XPS)", "surface": "β-Si₃N₄(0001) with 6.0 NH₂ and 6.0 NH per nm²", "species": "What this step leaves on the surface.", "step": "First ligand exchange, on β-Si₃N₄(0001) with 6.0 NH₂ and 6.0 NH per nm²: ZrCl₄ binds at N–H and loses Cl as HCl", "equation": "N–H* + ZrCl₄ → N–ZrCl₃* + HCl", "notation": "A star marks what is bound to the surface.", "molecules": ["ZrCl₄, zirconium tetrachloride", "HCl, hydrogen chloride"], "structure_from": "r²SCAN+rVV10 in our DFT code relaxed it, after a search with a learned potential. In that functional the step's energy is -0.76 eV, where a negative one is downhill. That doesn't show that the step occurs, and the product may have lower forms.", "series": ["Core levels after a step on several surfaces: ZrCl₄ binds at X–H and loses Cl as HCl, changing the surface", "Core levels after a step on β-Si₃N₄(0001) with 6.0 NH₂ and 6.0 NH per nm²: MCl₄ binds at N–H and loses Cl as HCl, changing the central atom M", "Core levels after a step on β-Si₃N₄(0001) with 6.0 NH₂ and 6.0 NH per nm²: ZrL₄ binds at N–H and loses L as HL, changing the ligand L", "Core levels after a step on β-Si₃N₄(0001) with 6.0 NH₂ and 6.0 NH per nm²: ZrCl₄ loses one Cl after another, the first as it arrives from the gas, changing the number of ligands already lost"], "slab": "The slab was cut from the bulk crystal, with five atomic planes. Its lowest layers are held at the bulk's places, and their cut bonds are capped with H. Its top was annealed with the learned potential PET-MAD-S 1.6, and r²SCAN+rVV10 then chose among several forms. Here its cell has 45 Si, 69 N, 44 H, Zr and 3 Cl in all, on 1.50 nm², which makes 0.67 of the added species per nm². The crystal's own narrow channels run straight through the slab, to its held back.", "definition": "A binding energy is the energy that takes one electron out of that atom's core shell, with the other electrons relaxed and the nuclei held, as in the main line of an X-ray photoelectron spectrum (XPS). It counts from the clean face's vacuum level, with the substrate's own lines held where they are on the clean face, as spectra are aligned in practice. A measured spectrum counts from the sample's Fermi level, and so lies several eV lower, so it's the distances between the lines here, the substrate's included, that compare with one. A shift is this line less the other, so that a positive one is a higher binding energy. Its initial-state part is the change in the depth of the shell's Kohn–Sham level without a hole, and its final-state part is the rest, which is negative where the hole is better screened. Satellites, multiplets and vibrations are left out.", "method": "Plane-wave PAW DFT in VASP 6.6.1, in r²SCAN, HSE06 and PBEsol, all on that one structure, with a cutoff of 450 eV, real-space projectors, Gaussian smearing of 0.05 eV, the Γ point, and the Coulomb kernel cut off across the vacuum. The PAW files are Si_GW, N_GW, H, Zr_sv and Cl_GW. Each energy is the difference of two self-consistent total energies, with and without the hole (ΔSCF). The hole is spherical and has no spin, and the rest of the core is frozen. The runs have no spin. The electron leaves the slab. Our own classical correction turns the thin slab, with a hole in every cell, into a thick solid with one hole. It treats the hole as a charge in a layered dielectric (after Komsa and Pasquarello, Phys. Rev. Lett. 110, 095505, 2013), whose permittivity is the slab's own answer to a field in r²SCAN. With a hole the bands' fillings are held, with few or no empty bands, so VASP's warnings of too few bands and of their order are expected. The energy is minimised until a step gains under 3 meV, or for at most 16 steps (twice, if those still gain over 30), in PBEsol from the ground state's orbitals, and then in each other functional from the last one's. That aims at the state which grows out of the ground state, though where the hole pulls an empty level down, electrons can drift into it. Charges are Bader's, from critic2, and count the hole's own. They're only a rough guide to a shift, since a hole makes its atom's basin swell, and the border between two atoms of one element moves easily. So a species' gain of Bader electrons overstates what the hole draws from the slab, most of all where its atom is bonded to the surface. A bond here is a distance within about 0.4 Å of the sum of two covalent radii.", "scale": "The calculation gives only differences, so each functional is made to match one measured line of each element, which no shift depends on: Zr 3d5/2 at 178.8 eV from the Fermi level in zirconium (as given by the X-Ray Data Booklet), with HSE06 made to match r²SCAN on ZrCl4 gas instead; Cl 2p3/2 at 207.39 eV in HCl gas (as given by Beach, 1985); N 1s at 405.52 eV in NH3 gas (as given by Jana and Herbert, 2023); Si 2p3/2 at 107.1 eV in SiH4 gas (our estimate from the 107.3 eV that Ozaki et al., 2016 give for Si 2p, which we take for the doublet's centre). ", "known_errors": "Our lab check was on OH, water and small molecules on oxides, half of them on TiO₂. r²SCAN missed 14 measured shifts between two lines of one element in one sample by 0.30 eV on average, or 11% of their mean size (HSE06 by 0.31 eV and PBEsol by 0.29 eV), and by 1.1 at most, and had the right sign in 14 of the 14 of 0.2 eV or more. It missed 4 distances between lines of unlike elements by 0.34 eV on average, or 0.16% (HSE06 by 0.26 eV and PBEsol by 0.53 eV), and by 0.5 at most. That met our own marks. It had no case like this one, with such a species on this sort of substrate, so these values' errors may be larger. A transition metal's own line in a compound is less sure: r²SCAN missed 6 measured shifts of Ti, Cr, Fe and Co between gases by 0.45 eV on average, or 18% (HSE06 by 0.30 eV). The scale of Zr is set in a metallic crystal, and carries over to other materials less well. On such scales r²SCAN's binding energies of gases were off from measurements by -0.1 to +0.1 eV for Sn, -1.2 to -0.3 eV for Ti, -1.1 to -0.3 eV for Cr, +0.3 to +0.4 eV for Fe and +0.2 to +0.9 eV for Co (at most 0.3%), and no other element was tested. A distance between such a line and another element's has that error too, and shifts between like compounds should be surer. On the molecules by which we chose the PAW files, r²SCAN's shifts differed on average from those of all-electron PySCF, whose whole core relaxes, by 0.05 eV for Zr (2%; 4 molecules; 0.05 eV in the final-state part alone), 0.09 eV for Cl (3%; 7 molecules; 0.03 eV in the final-state part alone), 0.04 eV for N (1%; 8 molecules; 0.02 eV in the final-state part alone) and 0.18 eV for Si (7%; 6 molecules; 0.11 eV in the final-state part alone). In tests on a few insulators and semiconductors, a line moved by 0.03 eV on average and 0.16 at most with the holes twice as far apart, at the same coverage (21 holes, in PBEsol); by 0.03 eV on average and 0.10 at most with a thicker slab (9 holes, in PBEsol); by 0.01 eV on average and 0.08 at most with a finer k-mesh (15 holes, in PBEsol); by 0.03 eV on average and 0.13 at most with a cutoff of 600 eV and exact projectors (9 holes, in r²SCAN). Between our thin slabs of one compound, the distance of the substrate's own lines from each other varies by up to about 0.4 eV (0.7 in SrTiO₃). No shift of a surface species from a free molecule was checked against measurements, and such a one also has the error of the face's vacuum level. The lines are for this coverage, and include the field of the species in the other cells. In three PBEsol tests outside metals, a quarter of the coverage moved a line by 0.14 to 0.37 eV, or 14 to 27% of the species' change to the vacuum level. A line also depends on its structure: bonds 0.02 Å shorter moved one molecule's Hf 4f by 0.22 eV.", "doubts_on_the_structure": ["Each line's atom is described by its bonds in the structure that was used."], "substrate": {"about": "Its own lines are of a hole on one atom near the clean slab's middle, which is only 4 Å under its outermost atoms, moved by their initial-state shifts to the mean of that element's atoms there.", "binding_energy_eV": {"Si 2p3/2": {"r²SCAN": 104.67, "HSE06": 104.68, "PBEsol": 104.55}, "N 1s": {"r²SCAN": 400.42, "HSE06": 400.44, "PBEsol": 400.55}}, "standard_deviation_of_those_atoms'_levels_in_r²SCAN_eV": {"Si": 0.05, "N": 0.1}, "electronic_permittivity_in_the_slab's_middle_in_r²SCAN": 4.1, "change_of_the_vacuum_level_from_the_clean_face's_in_r²SCAN_eV": 1.68}, "lines": [{"line": "Zr 3d5/2", "atom": "Zr1", "which_is": "Zr in Cl3Zr, bonded to 3 Cl, and to 4 N of the surface", "atoms_like_it_with_itself": 1, "bond_lengths_ang": {"Cl": [2.46, 2.52, 2.54], "surface N": [2.11, 2.43, 2.46, 2.53]}, "height_over_the_clean_face's_outermost_heavy_atom_ang": 0.7, "doubt": "Its energy was slow to settle, probably as electrons drifted into a level that the hole pulls down. So every functional's value may include some or all of that transfer, and a measured line may be split, or lie higher. ", "binding_energy_eV": {"r²SCAN": 185.41, "HSE06": 185.43, "PBEsol": 184.99}, "shifts": [{"from": "free ZrCl4's Zr bonded to 4 Cl", "eV": {"r²SCAN": -3.94, "HSE06": -3.92, "PBEsol": -3.96}, "initial-state_part_in_r²SCAN_eV": -2.45, "final-state_part_in_r²SCAN_eV": -1.49}], "in_r²SCAN": {"bader_charge_without_and_with_the_hole_e": [2.45, 2.34], "species'_gain_of_bader_electrons_with_the_hole": 0.63, "correction_for_the_hole's_images_already_included_eV": 2.17}}, {"line": "Cl 2p3/2", "atom": "Cl2", "which_is": "Cl in Cl3Zr, bonded to Zr", "atoms_like_it_with_itself": 2, "bond_lengths_ang": {"Zr": [2.54]}, "hydrogen_bonds": ["accepted from N, 2.31 Å from the H"], "height_over_the_clean_face's_outermost_heavy_atom_ang": 2.3, "binding_energy_eV": {"r²SCAN": 201.53, "HSE06": 201.53, "PBEsol": 201.61}, "shifts": [{"from": "free ZrCl4's Cl bonded to Zr", "eV": {"r²SCAN": -4.47, "HSE06": -4.49, "PBEsol": -4.4}, "initial-state_part_in_r²SCAN_eV": -3.44, "final-state_part_in_r²SCAN_eV": -1.03}], "in_r²SCAN": {"bader_charge_without_and_with_the_hole_e": [-0.71, 0.03], "species'_gain_of_bader_electrons_with_the_hole": 0.25, "range_of_the_like_atoms'_initial-state_shifts_from_this_one_eV": [0.0, 0.2], "correction_for_the_hole's_images_already_included_eV": 2.35}}, {"line": "Cl 2p3/2", "atom": "Cl3", "which_is": "Cl in Cl3Zr, bonded to Zr", "atoms_like_it_with_itself": 1, "bond_lengths_ang": {"Zr": [2.46]}, "height_over_the_clean_face's_outermost_heavy_atom_ang": 1.7, "binding_energy_eV": {"r²SCAN": 202.04, "HSE06": 202.03, "PBEsol": 202.08}, "shifts": [{"from": "free ZrCl4's Cl bonded to Zr", "eV": {"r²SCAN": -3.96, "HSE06": -3.99, "PBEsol": -3.93}, "initial-state_part_in_r²SCAN_eV": -2.86, "final-state_part_in_r²SCAN_eV": -1.1}], "in_r²SCAN": {"bader_charge_without_and_with_the_hole_e": [-0.69, 0.04], "species'_gain_of_bader_electrons_with_the_hole": 0.24, "correction_for_the_hole's_images_already_included_eV": 2.27}}, {"line": "N 1s", "atom": "N4", "which_is": "surface N bonded to 2 H and Si, and to Zr of the species", "atoms_like_it_with_itself": 3, "bond_lengths_ang": {"H": [1.01, 1.01], "Si": [1.74], "species Zr": [2.46]}, "hydrogen_bonds": ["donated to N, 2.26 Å from the H"], "height_over_the_clean_face's_outermost_heavy_atom_ang": 0.0, "binding_energy_eV": {"r²SCAN": 402.17, "HSE06": 402.22, "PBEsol": 402.17}, "shifts": [{"from": "the substrate's own line", "eV": {"r²SCAN": 1.75, "HSE06": 1.78, "PBEsol": 1.62}, "initial-state_part_in_r²SCAN_eV": 1.12, "final-state_part_in_r²SCAN_eV": 0.63}], "in_r²SCAN": {"bader_charge_without_and_with_the_hole_e": [-1.66, -1.47], "range_of_the_like_atoms'_initial-state_shifts_from_this_one_eV": [-0.11, 0.17], "correction_for_the_hole's_images_already_included_eV": 2.11}}, {"line": "N 1s", "atom": "N5", "which_is": "surface N bonded to 2 Si, and to Zr of the species", "atoms_like_it_with_itself": 1, "bond_lengths_ang": {"Si": [1.71, 1.71], "species Zr": [2.11]}, "height_over_the_clean_face's_outermost_heavy_atom_ang": -1.4, "binding_energy_eV": {"r²SCAN": 399.91, "HSE06": 399.95, "PBEsol": 400.1}, "shifts": [{"from": "the substrate's own line", "eV": {"r²SCAN": -0.51, "HSE06": -0.49, "PBEsol": -0.45}, "initial-state_part_in_r²SCAN_eV": -0.25, "final-state_part_in_r²SCAN_eV": -0.26}], "in_r²SCAN": {"bader_charge_without_and_with_the_hole_e": [-2.11, -1.62], "correction_for_the_hole's_images_already_included_eV": 2.03}}], "agreement_of_the_functionals": {"shifts_whose_sign_they_agree_on": 5, "shifts_whose_sign_they_disagree_on": 0, "their_mean_span": "0.08 eV, or 3% of the shifts' mean size"}, "clean_face's_top_atoms'_binding_energies_in_r²SCAN_eV": ["N bonded to 2 H and Si, 0.0 Å deep: 402.16", "N bonded to H and 2 Si, 1.5 Å deep: 400.95", "N bonded to 3 Si, 1.2 Å deep: 400.59", "N bonded to 3 Si, 2.9 Å deep: 400.64"], "structure": {"about": "In Å, with z along the outward normal. The atoms with lines are numbered, and the rest of the species and the slab's nearest atoms follow.", "cell_ang": [[13.158, 0.0, 0.0], [-6.579, 11.395, 0.0], [0.0, 0.0, 21.0]], "atoms": ["Zr1 0.00 0.00 0.00", "Cl2 1.65 0.95 1.69", "Cl3 -1.91 1.16 1.01", "N4 2.14 -1.04 -0.61", "N5 0.20 -0.15 -2.10", "Cl 0.11 -2.03 1.50", "H 2.81 -0.70 0.06", "H 2.02 -2.04 -0.54", "Si -0.80 -0.10 -3.48", "Si 1.90 -0.30 -2.16", "H -1.58 -2.15 0.07", "H 1.01 2.58 0.19", "N -1.86 -1.44 -0.61", "N 0.48 2.40 -0.66", "H -2.65 -0.97 -0.17", "N 2.56 1.27 -1.99", "H 4.77 -0.67 -1.36", "N 2.35 -1.15 -3.58", "N -1.84 -1.49 -3.53", "N -1.85 1.28 -3.42", "N 0.13 -0.12 -4.97", "H -0.03 -4.23 -0.36", "H -3.57 0.51 -1.32", "H -0.34 3.00 -0.67", "H 3.27 -3.63 -1.45", "N 2.51 -3.57 -2.14", "H -3.90 3.25 0.15", "Si 1.49 2.60 -2.09", "H -4.63 1.84 -0.32", "H 4.08 2.12 0.19"]}, "run_times": ["the ground state of a slab in VASP, in PBEsol and then r²SCAN and then HSE06, with its answer to a field (162 atoms): 1,625 s on 16 vCPUs (Intel Xeon).", "a core hole of a slab in VASP, in PBEsol and then r²SCAN and then HSE06, 5 runs (162 atoms): 670 to 1,247 s each on 16 vCPUs (AMD EPYC)."]}